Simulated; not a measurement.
{"material": "amorphous Ti₀.₇Hf₀.₃O₂ on InSb", "family": "amorphous insulators on silicon, germanium and other cubic channels", "design": {"channel": "InSb", "host": "Ti", "guest": "Hf", "share": 0.3, "nitrogen": 0}, "what": "one periodic stack of amorphous Ti₀.₇Hf₀.₃O₂ and InSb(001), with two interfaces", "formula": "Hf18In48Ti42O132Sb40", "method": "A stack is periodic, with two abrupt interfaces on InSb(001), and has no native oxide, interlayer, hydrogen or fixed charge. Both of the channel's faces end in In. The insulator has just enough extra anions to take the electrons of the faces' cut bonds. The insulator was melted and quenched between the faces by the learned potential PET-MAD, with every mass set to 25 u, under restraints that keep the channel whole, its back bonds free of anions, the anions apart and the film unpolarised. Then r²SCAN relaxed it for up to about eight steps at one k-point, with the channel's inner planes held, and lined up the two sides by the potentials at their atoms. The insulator's edges are medians over 6 cells of the glass alone, which PET-MAD quenched and r²SCAN relaxed. They are from PBE0 with 1/ε∞ of exact exchange, in one snapshot of PET-MAD's zero-point and 300 K vibrations. The channel's edges are HSE06's at r²SCAN's lattice, with the valence edge raised as spin–orbit coupling raises r²SCAN's. The code is our DFT code, but for the channel's lattice and spin–orbit shift and the glass's ε∞, which are VASP's.", "check_against_measurements": {"summary": "This method failed its check, against internal photoemission from one group on 12 channels and photoemission from seven groups on silicon. Between channels, a change in the insulator's conduction edge over the channel's valence edge was 0.68 eV off (root mean square), where 0.5 was allowed and predicting no change gives 0.70. A change of insulator was 0.69 eV off for electrons, against 0.64, and 0.87 for holes, against 0.92. Without silica, both were about twice as far off as predicting no change. Against internal photoemission, the conduction edges of insulators other than silica lay 0.5 eV too low on silicon, on average, and 0.5 eV too high on germanium. Barriers for holes were 0.7 eV too high on average, and Al₂O₃'s and HfO₂'s on silicon 0.9 to 2.3 eV too high. Nine of the alloy channels weren't compared, SiGe among them. The channel's gap, which the barrier for electrons subtracts, is unchecked, as are the density, the permittivity and the bonds.", "properties": {}}, "caveats": ["The potential feels no long-range field, and it sets where the ions near the interface end up, and so the interface's dipole. Melting eight pairs again in r²SCAN moved their mean barriers by up to 0.7 eV, and the standard errors leave that out.", "A stack has a gap if r²SCAN gives it over 0.3 eV at its one k-point. The others are averaged in, and the mean is unsound if they are the majority.", "By our own rule, a cell is partly crystallised if its cations' strongest Bragg peak is over half a perfect crystal's. Glassy ones have 0.15 to 0.4 of it, and some lie between.", "The hybrid's gaps of these glasses can miss those of real films by about 2 eV either way. Silica's is 9.9 eV against a measured 8.9 (Afanas'ev and Stesmans, 2000)."], "caution": "Some of these results are doubtful; see the notes after them.", "this_stack": {"electron_barrier_ev": 1.905, "hole_barrier_ev": 2.994, "r2scan_gap_at_one_k_point_ev": 1.037}, "mean_of_all_stacks": {"electron_barrier_ev": 1.978, "hole_barrier_ev": 2.922, "percent_with_a_gap": 100.0}, "partly_crystallised": false, "strongest_bragg_peak_of_the_cations": 0.17, "mean_atom_of_the_channel_faces": {"bonds_to_insulator_anions": 2.312, "bonds_to_insulator_cations": 0.25, "bonds_along_the_face": 0.0, "share_with_under_four_bonds": 0.0}, "largest_force_left_ev_angstrom": 0.316, "quench_ps": 13.8, "structure_from_learned_potential": {"lattice_angstrom": [[13.113, 0.0, 0.0], [0.0, 13.113, 0.0], [0.0, 0.0, 33.276]], "sites_fractional": [["In", 0.0222, 0.0296, 0.4778], ["In", 0.2583, 0.2422, 0.4769], ["In", 0.0461, 0.5214, 0.4946], ["In", 0.2174, 0.7627, 0.4907], ["In", 0.5197, 0.0031, 0.5011], ["In", 0.754, 0.261, 0.4973], ["In", 0.4777, 0.5003, 0.5042], ["In", 0.7946, 0.7894, 0.4961], ["Sb", 0.1288, 0.3797, 0.4395], ["Sb", 0.3974, 0.1124, 0.4415], ["Sb", 0.1271, 0.8839, 0.4328], ["Sb", 0.3687, 0.63, 0.4484], ["Sb", 0.6226, 0.3868, 0.4502], ["Sb", 0.862, 0.1321, 0.4421], ["Sb", 0.6375, 0.8799, 0.4477], ["Sb", 0.8856, 0.6246, 0.4497], ["In", 0.9968, 0.2514, 0.3942], ["In", 0.2624, 0.0084, 0.3914], ["In", 0.9968, 0.7446, 0.394], ["In", 0.2589, 0.5065, 0.394], ["In", 0.5101, 0.2568, 0.396], ["In", 0.749, 0.0003, 0.3928], ["In", 0.5009, 0.749, 0.3982], ["In", 0.7541, 0.5025, 0.3977], ["Sb", 0.125, 0.125, 0.3448], ["Sb", 0.375, 0.375, 0.3448], ["Sb", 0.125, 0.625, 0.3448], ["Sb", 0.375, 0.875, 0.3448], ["Sb", 0.625, 0.125, 0.3448], ["Sb", 0.875, 0.375, 0.3448], ["Sb", 0.625, 0.625, 0.3448], ["Sb", 0.875, 0.875, 0.3448], ["In", 0.0, 0.0, 0.2956], ["In", 0.25, 0.25, 0.2956], ["In", 0.0, 0.5, 0.2956], ["In", 0.25, 0.75, 0.2956], ["In", 0.5, 0.0, 0.2956], ["In", 0.75, 0.25, 0.2956], ["In", 0.5, 0.5, 0.2956], ["In", 0.75, 0.75, 0.2956], ["Sb", 0.125, 0.375, 0.2463], ["Sb", 0.375, 0.125, 0.2463], ["Sb", 0.125, 0.875, 0.2463], ["Sb", 0.375, 0.625, 0.2463], ["Sb", 0.625, 0.375, 0.2463], ["Sb", 0.875, 0.125, 0.2463], ["Sb", 0.625, 0.875, 0.2463], ["Sb", 0.875, 0.625, 0.2463], ["In", 0.0, 0.25, 0.197], ["In", 0.25, 0.0, 0.197], ["In", 0.0, 0.75, 0.197], ["In", 0.25, 0.5, 0.197], ["In", 0.5, 0.25, 0.197], ["In", 0.75, 0.0, 0.197], ["In", 0.5, 0.75, 0.197], ["In", 0.75, 0.5, 0.197], ["Sb", 0.125, 0.125, 0.1478], ["Sb", 0.375, 0.375, 0.1478], ["Sb", 0.125, 0.625, 0.1478], ["Sb", 0.375, 0.875, 0.1478], ["Sb", 0.625, 0.125, 0.1478], ["Sb", 0.875, 0.375, 0.1478], ["Sb", 0.625, 0.625, 0.1478], ["Sb", 0.875, 0.875, 0.1478], ["In", 0.9938, 0.0094, 0.1], ["In", 0.2441, 0.2562, 0.0969], ["In", 0.002, 0.4998, 0.0951], ["In", 0.2535, 0.7451, 0.0963], ["In", 0.5006, 0.9979, 0.1003], ["In", 0.7461, 0.2581, 0.0966], ["In", 0.4978, 0.4992, 0.0955], ["In", 0.7524, 0.7459, 0.0996], ["Sb", 0.1253, 0.376, 0.0422], ["Sb", 0.3788, 0.1267, 0.0536], ["Sb", 0.1298, 0.8925, 0.055], ["Sb", 0.3567, 0.6029, 0.0442], ["Sb", 0.6364, 0.3917, 0.0433], ["Sb", 0.8665, 0.1254, 0.0487], ["Sb", 0.6086, 0.8554, 0.0549], ["Sb", 0.8741, 0.6309, 0.0473], ["In", 0.9749, 0.2614, 0.9982], ["In", 0.2443, 0.0197, 0.0036], ["In", 0.9791, 0.7953, 0.0105], ["In", 0.2606, 0.4633, 0.98], ["In", 0.5281, 0.2285, 0.009], ["In", 0.7279, 0.9867, 0.0117], ["In", 0.5019, 0.716, 0.0027], ["In", 0.7272, 0.5578, 0.9903], ["Ti", 0.7849, 0.9643, 0.6877], ["Ti", 0.9826, 0.872, 0.5436], ["Ti", 0.1258, 0.4429, 0.5944], ["Hf", 0.8921, 0.1055, 0.7838], ["O", 0.6683, 0.7708, 0.5894], ["Ti", 0.4122, 0.843, 0.6758], ["O", 0.7828, 0.2892, 0.6609], ["Ti", 0.0875, 0.2218, 0.7215], ["O", 0.6118, 0.6444, 0.9724], ["Ti", 0.0803, 0.634, 0.9418], ["O", 0.8456, 0.8407, 0.8081], ["O", 0.4807, 0.3238, 0.8775], ["Ti", 0.353, 0.0877, 0.6404], ["O", 0.9992, 0.6964, 0.9031], ["Hf", 0.2214, 0.8934, 0.5997], ["O", 0.1381, 0.5097, 0.687], ["Ti", 0.9414, 0.3363, 0.8453], ["O", 0.81, 0.2254, 0.7606], ["O", 0.064, 0.1749, 0.6653], ["Ti", 0.0139, 0.4541, 0.6821], ["Ti", 0.2031, 0.5622, 0.8043], ["O", 0.635, 0.8434, 0.8395], ["Ti", 0.3918, 0.6151, 0.5994], ["O", 0.9483, 0.8133, 0.644], ["Ti", 0.5621, 0.1038, 0.7081], ["O", 0.8437, 0.0868, 0.9013], ["O", 0.1899, 0.1179, 0.8188], ["O", 0.0691, 0.533, 0.7992], ["O", 0.7013, 0.4805, 0.8175], ["Ti", 0.1554, 0.2091, 0.9333], ["O", 0.8209, 0.8353, 0.7144], ["O", 0.8459, 0.8614, 0.8846], ["Hf", 0.2477, 0.6156, 0.6944], ["O", 0.2321, 0.5138, 0.8597], ["O", 0.1633, 0.7474, 0.6972], ["Ti", 0.4334, 0.9843, 0.7675], ["O", 0.2206, 0.5772, 0.934], ["O", 0.3908, 0.279, 0.7432], ["O", 0.2396, 0.3588, 0.596], ["O", 0.2795, 0.2138, 0.5404], ["O", 0.7692, 0.4831, 0.6818], ["O", 0.6147, 0.1002, 0.9926], ["O", 0.5481, 0.0602, 0.759], ["O", 0.1172, 0.9456, 0.6384], ["O", 0.5491, 0.1384, 0.5285], ["O", 0.8744, 0.4079, 0.8827], ["Hf", 0.6253, 0.913, 0.6092], ["Hf", 0.5948, 0.076, 0.9326], ["O", 0.6873, 0.3948, 0.7452], ["O", 0.666, 0.2, 0.9027], ["O", 0.0336, 0.0047, 0.5429], ["O", 0.6809, 0.6784, 0.5129], ["Hf", 0.9248, 0.5708, 0.7845], ["O", 0.8828, 0.2186, 0.6014], ["O", 0.3633, 0.8241, 0.5068], ["O", 0.4351, 0.0701, 0.8448], ["Ti", 0.7597, 0.3349, 0.7852], ["O", 0.397, 0.4907, 0.5735], ["O", 0.9806, 0.3195, 0.7021], ["O", 0.9074, 0.2814, 0.5189], ["Ti", 0.3715, 0.8704, 0.9216], ["O", 0.2652, 0.769, 0.8987], ["O", 0.8778, 0.6259, 0.839], ["O", 0.4191, 0.8064, 0.962], ["O", 0.1925, 0.1577, 0.9796], ["Ti", 0.8159, 0.5941, 0.7049], ["O", 0.4502, 0.1176, 0.6076], ["O", 0.8061, 0.6593, 0.6549], ["O", 0.9558, 0.853, 0.4927], ["O", 0.7733, 0.5976, 0.7571], ["O", 0.1463, 0.1258, 0.4944], ["O", 0.4318, 0.6247, 0.8812], ["O", 0.0836, 0.8703, 0.8721], ["Ti", 0.5722, 0.1707, 0.5802], ["Ti", 0.3446, 0.3333, 0.5555], ["O", 0.0275, 0.1688, 0.767], ["Hf", 0.9109, 0.2056, 0.6602], ["Ti", 0.9034, 0.8722, 0.7539], ["O", 0.5061, 0.4549, 0.7754], ["O", 0.5243, 0.4316, 0.6669], ["O", 0.4201, 0.8968, 0.7242], ["Ti", 0.7557, 0.9053, 0.8421], ["O", 0.1326, 0.8227, 0.5486], ["O", 0.0335, 0.8752, 0.7234], ["O", 0.5855, 0.5854, 0.7168], ["Ti", 0.1708, 0.0982, 0.5481], ["O", 0.8574, 0.4029, 0.5863], ["O", 0.2816, 0.4588, 0.786], ["O", 0.6672, 0.6506, 0.8785], ["O", 0.6934, 0.444, 0.6177], ["O", 0.1453, 0.7636, 0.6207], ["O", 0.0191, 0.9671, 0.9401], ["O", 0.1525, 0.0885, 0.8988], ["O", 0.0393, 0.4994, 0.904], ["Ti", 0.2026, 0.8183, 0.845], ["O", 0.5239, 0.9107, 0.557], ["O", 0.8085, 0.5501, 0.9333], ["Ti", 0.8148, 0.5236, 0.622], ["Ti", 0.6426, 0.6449, 0.56], ["Ti", 0.4846, 0.5704, 0.6842], ["O", 0.0611, 0.3607, 0.6311], ["O", 0.2665, 0.6864, 0.8323], ["Ti", 0.0686, 0.8372, 0.6648], ["Hf", 0.1137, 0.7667, 0.7577], ["O", 0.3387, 0.7677, 0.5904], ["O", 0.8391, 0.8582, 0.5557], ["Ti", 0.4055, 0.2894, 0.9217], ["O", 0.5267, 0.8637, 0.6485], ["Hf", 0.6579, 0.3608, 0.6851], ["O", 0.0506, 0.4223, 0.5488], ["O", 0.3696, 0.5161, 0.7137], ["Ti", 0.7562, 0.3073, 0.6025], ["Ti", 0.6185, 0.3162, 0.8743], ["O", 0.3101, 0.582, 0.6392], ["Ti", 0.1358, 0.9556, 0.9134], ["O", 0.8638, 0.8872, 0.9866], ["Ti", 0.1445, 0.4283, 0.8881], ["O", 0.2124, 0.6425, 0.7563], ["Ti", 0.5139, 0.9569, 0.8571], ["O", 0.6456, 0.021, 0.8724], ["Hf", 0.5479, 0.7084, 0.8541], ["O", 0.8829, 0.376, 0.9744], ["Ti", 0.7634, 0.1371, 0.8646], ["O", 0.2298, 0.1008, 0.6068], ["O", 0.8388, 0.0034, 0.7428], ["O", 0.6128, 0.2836, 0.6218], ["O", 0.9487, 0.5179, 0.6411], ["Ti", 0.3868, 0.4173, 0.7552], ["Hf", 0.8286, 0.7654, 0.6085], ["O", 0.3574, 0.3835, 0.5055], ["O", 0.0237, 0.2319, 0.9401], ["O", 0.1334, 0.6405, 0.5196], ["Ti", 0.9641, 0.3017, 0.5647], ["Ti", 0.4325, 0.8039, 0.5508], ["O", 0.606, 0.2297, 0.706], ["O", 0.5674, 0.6433, 0.8009], ["Hf", 0.7581, 0.535, 0.8726], ["Ti", 0.099, 0.6953, 0.5742], ["Hf", 0.5404, 0.4277, 0.603], ["O", 0.0865, 0.7407, 0.8208], ["O", 0.8846, 0.2077, 0.8379], ["O", 0.1926, 0.882, 0.7884], ["Ti", 0.299, 0.6331, 0.8855], ["Ti", 0.6241, 0.5381, 0.7755], ["O", 0.4237, 0.098, 0.692], ["O", 0.9648, 0.7176, 0.763], ["O", 0.6439, 0.0615, 0.5969], ["O", 0.4605, 0.9016, 0.8084], ["Hf", 0.8659, 0.9536, 0.9324], ["O", 0.0777, 0.3358, 0.8557], ["O", 0.0933, 0.7415, 0.9728], ["O", 0.7866, 0.039, 0.8228], ["O", 0.3952, 0.705, 0.686], ["O", 0.7016, 0.2517, 0.5565], ["O", 0.5143, 0.592, 0.6259], ["O", 0.288, 0.2058, 0.665], ["O", 0.3006, 0.2109, 0.9002], ["O", 0.9419, 0.537, 0.7217], ["O", 0.1707, 0.099, 0.7226], ["O", 0.4903, 0.1996, 0.9467], ["O", 0.2001, 0.2889, 0.7285], ["Hf", 0.1664, 0.2307, 0.6267], ["O", 0.331, 0.9363, 0.6429], ["O", 0.145, 0.5737, 0.596], ["O", 0.716, 0.9816, 0.9477], ["Hf", 0.1392, 0.033, 0.7759], ["O", 0.7831, 0.6153, 0.5821], ["O", 0.6642, 0.4275, 0.8959], ["O", 0.192, 0.3579, 0.9317], ["Hf", 0.9578, 0.7608, 0.8543], ["O", 0.0809, 0.2107, 0.5738], ["O", 0.6921, 0.2686, 0.8296], ["O", 0.865, 0.0683, 0.67], ["O", 0.4913, 0.6784, 0.5529], ["O", 0.5931, 0.5046, 0.5523], ["Ti", 0.9212, 0.4681, 0.9394], ["O", 0.4716, 0.3073, 0.5736], ["O", 0.0005, 0.5524, 0.9733], ["O", 0.3236, 0.0715, 0.7634], ["O", 0.4641, 0.8295, 0.8793], ["O", 0.6563, 0.0135, 0.6868], ["Hf", 0.2884, 0.0929, 0.8605], ["O", 0.4717, 0.9898, 0.9166], ["O", 0.2535, 0.9435, 0.9474], ["O", 0.9669, 0.7256, 0.573], ["O", 0.2441, 0.9823, 0.5501], ["O", 0.7622, 0.8921, 0.6374], ["O", 0.3875, 0.3855, 0.9591], ["O", 0.2664, 0.9411, 0.8672], ["Ti", 0.3073, 0.18, 0.7237], ["O", 0.8893, 0.4065, 0.7994], ["O", 0.995, 0.9824, 0.7892]]}, "structure_after_r2scan": {"lattice_angstrom": [[13.113, 0.0, 0.0], [0.0, 13.113, 0.0], [0.0, 0.0, 33.276]], "sites_fractional": [["In", 0.0194, 0.0221, 0.4769], ["In", 0.254, 0.2427, 0.4787], ["In", 0.0449, 0.523, 0.4964], ["In", 0.2132, 0.7651, 0.4948], ["In", 0.5095, 0.0016, 0.5025], ["In", 0.7473, 0.2552, 0.4986], ["In", 0.4798, 0.4918, 0.4991], ["In", 0.787, 0.7906, 0.4969], ["Sb", 0.1264, 0.3813, 0.4408], ["Sb", 0.3928, 0.1143, 0.4428], ["Sb", 0.129, 0.8798, 0.4331], ["Sb", 0.3648, 0.6297, 0.4499], ["Sb", 0.6237, 0.382, 0.4492], ["Sb", 0.8599, 0.1301, 0.4434], ["Sb", 0.6321, 0.8822, 0.4488], ["Sb", 0.8832, 0.6261, 0.4521], ["In", 0.9954, 0.251, 0.3949], ["In", 0.2618, 0.0076, 0.3916], ["In", 0.9948, 0.7432, 0.3945], ["In", 0.2577, 0.5059, 0.3941], ["In", 0.5074, 0.2541, 0.3956], ["In", 0.7467, 0.9988, 0.3933], ["In", 0.4987, 0.7481, 0.399], ["In", 0.7548, 0.5034, 0.3979], ["Sb", 0.125, 0.125, 0.3448], ["Sb", 0.375, 0.375, 0.3448], ["Sb", 0.125, 0.625, 0.3448], ["Sb", 0.375, 0.875, 0.3448], ["Sb", 0.625, 0.125, 0.3448], ["Sb", 0.875, 0.375, 0.3448], ["Sb", 0.625, 0.625, 0.3448], ["Sb", 0.875, 0.875, 0.3448], ["In", 0.0, 0.0, 0.2956], ["In", 0.25, 0.25, 0.2956], ["In", 0.0, 0.5, 0.2956], ["In", 0.25, 0.75, 0.2956], ["In", 0.5, 0.0, 0.2956], ["In", 0.75, 0.25, 0.2956], ["In", 0.5, 0.5, 0.2956], ["In", 0.75, 0.75, 0.2956], ["Sb", 0.125, 0.375, 0.2463], ["Sb", 0.375, 0.125, 0.2463], ["Sb", 0.125, 0.875, 0.2463], ["Sb", 0.375, 0.625, 0.2463], ["Sb", 0.625, 0.375, 0.2463], ["Sb", 0.875, 0.125, 0.2463], ["Sb", 0.625, 0.875, 0.2463], ["Sb", 0.875, 0.625, 0.2463], ["In", 0.0, 0.25, 0.197], ["In", 0.25, 0.0, 0.197], ["In", 0.0, 0.75, 0.197], ["In", 0.25, 0.5, 0.197], ["In", 0.5, 0.25, 0.197], ["In", 0.75, 0.0, 0.197], ["In", 0.5, 0.75, 0.197], ["In", 0.75, 0.5, 0.197], ["Sb", 0.125, 0.125, 0.1478], ["Sb", 0.375, 0.375, 0.1478], ["Sb", 0.125, 0.625, 0.1478], ["Sb", 0.375, 0.875, 0.1478], ["Sb", 0.625, 0.125, 0.1478], ["Sb", 0.875, 0.375, 0.1478], ["Sb", 0.625, 0.625, 0.1478], ["Sb", 0.875, 0.875, 0.1478], ["In", 0.9925, 0.0101, 0.0997], ["In", 0.2424, 0.2561, 0.0971], ["In", 0.0002, 0.5008, 0.0946], ["In", 0.2506, 0.7469, 0.097], ["In", 0.496, 0.0027, 0.1005], ["In", 0.7454, 0.2586, 0.0951], ["In", 0.4981, 0.499, 0.0954], ["In", 0.7503, 0.7478, 0.0994], ["Sb", 0.1239, 0.3752, 0.0414], ["Sb", 0.3723, 0.1263, 0.0518], ["Sb", 0.1232, 0.8878, 0.0539], ["Sb", 0.3555, 0.6053, 0.0452], ["Sb", 0.6295, 0.3892, 0.0408], ["Sb", 0.8651, 0.1239, 0.0461], ["Sb", 0.6043, 0.8594, 0.0553], ["Sb", 0.8676, 0.6291, 0.0467], ["In", 0.9801, 0.2571, 0.9964], ["In", 0.2401, 0.0117, 0.0031], ["In", 0.9698, 0.7929, 0.0096], ["In", 0.2678, 0.4626, 0.9836], ["In", 0.5063, 0.2388, 0.0037], ["In", 0.7133, 0.9965, 0.0108], ["In", 0.4981, 0.7219, 0.0037], ["In", 0.7179, 0.5562, 0.9908], ["Ti", 0.7731, 0.9637, 0.6885], ["Ti", 0.9735, 0.873, 0.5449], ["Ti", 0.1154, 0.4455, 0.5969], ["Hf", 0.8659, 0.0994, 0.7837], ["O", 0.6553, 0.7741, 0.5917], ["Ti", 0.3991, 0.8494, 0.6816], ["O", 0.7734, 0.2919, 0.6612], ["Ti", 0.0818, 0.2007, 0.7201], ["O", 0.6053, 0.6468, 0.9733], ["Ti", 0.0764, 0.624, 0.9441], ["O", 0.8209, 0.8231, 0.8071], ["O", 0.4578, 0.3255, 0.8793], ["Ti", 0.3415, 0.0889, 0.6418], ["O", 0.9958, 0.6708, 0.902], ["Hf", 0.2102, 0.9002, 0.6018], ["O", 0.1307, 0.5002, 0.6881], ["Ti", 0.9266, 0.3289, 0.845], ["O", 0.7885, 0.2214, 0.7615], ["O", 0.0551, 0.1709, 0.663], ["Ti", 0.0053, 0.443, 0.6855], ["Ti", 0.187, 0.5544, 0.8048], ["O", 0.6297, 0.8333, 0.8522], ["Ti", 0.3811, 0.6199, 0.5995], ["O", 0.9368, 0.8166, 0.6443], ["Ti", 0.5517, 0.1003, 0.7079], ["O", 0.8264, 0.0853, 0.9028], ["O", 0.162, 0.0862, 0.8127], ["O", 0.0526, 0.5277, 0.801], ["O", 0.6945, 0.4793, 0.8165], ["Ti", 0.1545, 0.1938, 0.9283], ["O", 0.8122, 0.8342, 0.7124], ["O", 0.8422, 0.8559, 0.885], ["Hf", 0.2327, 0.6132, 0.6945], ["O", 0.2165, 0.5053, 0.8607], ["O", 0.1396, 0.7387, 0.6981], ["Ti", 0.4349, 0.9939, 0.7749], ["O", 0.2205, 0.5719, 0.9376], ["O", 0.385, 0.2917, 0.7387], ["O", 0.2298, 0.3612, 0.5983], ["O", 0.2696, 0.2181, 0.5426], ["O", 0.7459, 0.4843, 0.6816], ["O", 0.5988, 0.1062, 0.9907], ["O", 0.5469, 0.0634, 0.7599], ["O", 0.1045, 0.9482, 0.6417], ["O", 0.542, 0.1372, 0.53], ["O", 0.8678, 0.4053, 0.8831], ["Hf", 0.6116, 0.9161, 0.6133], ["Hf", 0.5742, 0.073, 0.9319], ["O", 0.6698, 0.3928, 0.7455], ["O", 0.6486, 0.1984, 0.9039], ["O", 0.0277, 0.006, 0.5438], ["O", 0.6663, 0.6859, 0.5137], ["Hf", 0.9057, 0.5604, 0.7857], ["O", 0.8734, 0.2212, 0.602], ["O", 0.3602, 0.8318, 0.5065], ["O", 0.4131, 0.0402, 0.8351], ["Ti", 0.7397, 0.3325, 0.7859], ["O", 0.3833, 0.4917, 0.5777], ["O", 0.9731, 0.3087, 0.7029], ["O", 0.8974, 0.2865, 0.5205], ["Ti", 0.3582, 0.8638, 0.9205], ["O", 0.253, 0.7578, 0.8988], ["O", 0.8622, 0.618, 0.8407], ["O", 0.4107, 0.8028, 0.9608], ["O", 0.1901, 0.1449, 0.975], ["Ti", 0.8192, 0.5827, 0.7019], ["O", 0.4374, 0.1201, 0.6086], ["O", 0.7976, 0.6589, 0.6545], ["O", 0.9487, 0.8574, 0.4939], ["O", 0.7663, 0.5907, 0.7533], ["O", 0.142, 0.1235, 0.4941], ["O", 0.4197, 0.6139, 0.8811], ["O", 0.0695, 0.8544, 0.8753], ["Ti", 0.5613, 0.172, 0.5813], ["Ti", 0.3353, 0.3374, 0.557], ["O", 0.0013, 0.1424, 0.7598], ["Hf", 0.9006, 0.2058, 0.6607], ["Ti", 0.8852, 0.8635, 0.7557], ["O", 0.4949, 0.4598, 0.7782], ["O", 0.5132, 0.4356, 0.6673], ["O", 0.4047, 0.9108, 0.7292], ["Ti", 0.7494, 0.8939, 0.843], ["O", 0.1215, 0.8249, 0.5501], ["O", 0.0238, 0.8791, 0.7278], ["O", 0.5689, 0.5901, 0.7189], ["Ti", 0.1587, 0.0949, 0.5474], ["O", 0.8501, 0.4073, 0.5886], ["O", 0.2678, 0.4521, 0.7864], ["O", 0.6519, 0.6374, 0.8822], ["O", 0.6806, 0.4478, 0.615], ["O", 0.1361, 0.7696, 0.6223], ["O", 0.0051, 0.9656, 0.9407], ["O", 0.1375, 0.0744, 0.8946], ["O", 0.0433, 0.4751, 0.9118], ["Ti", 0.1864, 0.8057, 0.8458], ["O", 0.5138, 0.9158, 0.5605], ["O", 0.7978, 0.5416, 0.9341], ["Ti", 0.7997, 0.5239, 0.6211], ["Ti", 0.6291, 0.65, 0.5604], ["Ti", 0.4715, 0.5756, 0.6853], ["O", 0.0465, 0.3599, 0.6305], ["O", 0.2493, 0.6758, 0.833], ["Ti", 0.0563, 0.8376, 0.6657], ["Hf", 0.0952, 0.7544, 0.7583], ["O", 0.3222, 0.7751, 0.5896], ["O", 0.8288, 0.8582, 0.5561], ["Ti", 0.3766, 0.2836, 0.9202], ["O", 0.5127, 0.8636, 0.6527], ["Hf", 0.6434, 0.3575, 0.6847], ["O", 0.0456, 0.4237, 0.5501], ["O", 0.3568, 0.5195, 0.714], ["Ti", 0.7464, 0.3099, 0.6032], ["Ti", 0.5964, 0.3106, 0.8751], ["O", 0.2928, 0.5935, 0.6386], ["Ti", 0.1207, 0.9457, 0.9142], ["O", 0.8518, 0.8825, 0.9863], ["Ti", 0.1387, 0.4084, 0.8867], ["O", 0.1978, 0.6355, 0.757], ["Ti", 0.5078, 0.9413, 0.8566], ["O", 0.6236, 0.0265, 0.8726], ["Hf", 0.5374, 0.6989, 0.8562], ["O", 0.8797, 0.3688, 0.9752], ["Ti", 0.7445, 0.1322, 0.8663], ["O", 0.2176, 0.0947, 0.6075], ["O", 0.8102, 0.9956, 0.745], ["O", 0.6034, 0.2873, 0.6235], ["O", 0.9242, 0.5141, 0.6511], ["Ti", 0.3774, 0.423, 0.7556], ["Hf", 0.8156, 0.767, 0.609], ["O", 0.3532, 0.3862, 0.5071], ["O", 0.0288, 0.2388, 0.9372], ["O", 0.1338, 0.6377, 0.5251], ["Ti", 0.9569, 0.3038, 0.5658], ["Ti", 0.4209, 0.8114, 0.5525], ["O", 0.5979, 0.2248, 0.7058], ["O", 0.5643, 0.6448, 0.8021], ["Hf", 0.7467, 0.5272, 0.8738], ["Ti", 0.0882, 0.6967, 0.5768], ["Hf", 0.5264, 0.4319, 0.6035], ["O", 0.0678, 0.7309, 0.8212], ["O", 0.8644, 0.2022, 0.8379], ["O", 0.1735, 0.8689, 0.7886], ["Ti", 0.2872, 0.6226, 0.8868], ["Ti", 0.6149, 0.5388, 0.7748], ["O", 0.4148, 0.1005, 0.6921], ["O", 0.9465, 0.7102, 0.7615], ["O", 0.6312, 0.0648, 0.6003], ["O", 0.4925, 0.8922, 0.8048], ["Hf", 0.8508, 0.95, 0.9334], ["O", 0.0641, 0.3254, 0.8531], ["O", 0.0816, 0.7404, 0.9697], ["O", 0.7695, 0.0295, 0.8253], ["O", 0.3792, 0.7108, 0.6897], ["O", 0.6917, 0.253, 0.5577], ["O", 0.5004, 0.598, 0.6277], ["O", 0.2741, 0.2057, 0.6653], ["O", 0.2894, 0.1898, 0.892], ["O", 0.936, 0.517, 0.7266], ["O", 0.1646, 0.0827, 0.7228], ["O", 0.4631, 0.1892, 0.9432], ["O", 0.1862, 0.2744, 0.7344], ["Hf", 0.1579, 0.2286, 0.6252], ["O", 0.3188, 0.9376, 0.6459], ["O", 0.1069, 0.5767, 0.6049], ["O", 0.6996, 0.9787, 0.9473], ["Hf", 0.1012, 0.0065, 0.7704], ["O", 0.7698, 0.618, 0.5816], ["O", 0.6519, 0.418, 0.8954], ["O", 0.2131, 0.3393, 0.9253], ["Hf", 0.9473, 0.7468, 0.8579], ["O", 0.071, 0.2103, 0.5731], ["O", 0.6698, 0.2672, 0.83], ["O", 0.8547, 0.0701, 0.6738], ["O", 0.478, 0.6851, 0.5561], ["O", 0.5767, 0.5099, 0.5521], ["Ti", 0.9141, 0.4624, 0.9408], ["O", 0.4626, 0.3092, 0.5747], ["O", 0.9874, 0.5527, 0.9751], ["O", 0.3329, 0.0974, 0.7672], ["O", 0.4441, 0.8194, 0.8758], ["O", 0.6416, 0.0084, 0.6847], ["Hf", 0.2678, 0.0753, 0.8524], ["O", 0.4549, 0.9811, 0.9144], ["O", 0.2405, 0.9342, 0.9467], ["O", 0.9564, 0.728, 0.5736], ["O", 0.2362, 0.9815, 0.5501], ["O", 0.7526, 0.8948, 0.6375], ["O", 0.3853, 0.3677, 0.9649], ["O", 0.2517, 0.9267, 0.8656], ["Ti", 0.3029, 0.1831, 0.7263], ["O", 0.8741, 0.3988, 0.7998], ["O", 0.9615, 0.9684, 0.7926]]}, "definitions": "The barrier for holes is the channel's valence edge less the insulator's, and that for electrons is the insulator's conduction edge less the channel's. By our own rule, the glass's valence edge passes over one filled level for every 20 anions, which in oxides usually puts it 0.2 to 0.7 eV under the highest, and with nitrogen can put it further. Its conduction edge passes over up to as many empty levels that are spread over fewer than ten atoms.", "notes_on_the_results": {"caveats": ["The channel has next to no gap in this calculation, and any that the real one has would lower the barrier for electrons."]}, "run_times": ["r²SCAN and HSE06 on the channel's crystal in our DFT code (8 atoms): 59 s on 16 vCPUs (AMD EPYC).", "melt, quench and vibrations of the glass with PET-MAD, 6 runs (102 atoms): 1,561 to 2,541 s each on 4 vCPUs (AMD EPYC).", "r²SCAN relaxation of the glass in our DFT code, 6 runs (102 atoms): 176 to 588 s each on 16 vCPUs (AMD EPYC).", "levels of the glass in our DFT code, once with HSE06 and twice with dielectric-dependent PBE0, 6 runs (102 atoms): 340 to 670 s each on 16 vCPUs (AMD EPYC).", "melt and quench of the insulator on the channel with PET-MAD, 10 runs (280 atoms): 1,300 to 1,727 s each on 16 vCPUs (AMD EPYC, Intel Xeon).", "r²SCAN relaxation of the stack in our DFT code, 10 runs (280 atoms): 695 to 1,142 s each on 16 vCPUs (AMD EPYC, Intel Xeon)."]}